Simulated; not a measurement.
{"formula": "Ta2Al3", "space_group": "C2/m", "property": "plasma frequency and Fermi velocity", "method": {"name": "r²SCAN", "program": "The DFT code and BoltzTraP2 26.3.1", "known_error": "In our tests on 28 metals, its plasma frequencies missed the measured ones by 13% in the median and were mostly too high, most of all in the magnets Fe and FeSn, at 1.7 and 2.6 times the measured."}, "notes": ["BoltzTraP2 interpolated the bands from 694 irreducible k-points. The sums over the Fermi surface are at 300 K, without spin–orbit coupling. The plasma frequency is Drude's, unscreened. All electrons are taken to have one mean free path λ, which isn't calculated. Correlations that make electrons heavier are left out."], "structure": {"cell": {"a": 9.387, "b": 3.671, "c": 6.472, "beta": 132.62}, "sites": [["Ta", "4i", 0.4041, 0, 0.621], ["Al", "2a", 0, 0, 0], ["Al", "4i", 0.1977, 0, 0.7958]], "relaxed_in": "r²SCAN", "starting_structure": "a calculated one from the Alexandria database"}, "values": {"plasma_frequency_eV": 4.07, "rms_fermi_velocity_1e5_m_per_s": 5.15, "resistivity_times_mean_free_path_1e-16_ohm_m2": 16.4, "lowest_plasma_frequency_eV": 3.06, "highest_plasma_frequency_eV": 4.57, "resistivity_times_mean_free_path_along_best_axis_1e-16_ohm_m2": 13.4, "resistivity_times_mean_free_path_along_worst_axis_1e-16_ohm_m2": 24.6}, "ground_state": {"method": "r²SCAN", "program": "dft", "energy_above_hull_meV_per_atom": 74, "magnetic_order": "none"}, "notes_on_the_results": {"notes": ["The plasma frequency is 4.57 eV at 7° from a, 4.41 along b and 3.06 at 7° from the normal to the ab plane, with a root mean square of 4.07. On their own k-mesh, these sums have 0.39 states per eV and atom at the Fermi level.", "The resistivity times λ is 13.4 × 10⁻¹⁶ Ω m² at 5° from a, 14.8 along b and 24.6 at 5° from the normal to the ab plane, with a harmonic mean of 16.4."]}, "run_times": {"this_property": ["r²SCAN single point with band energies, 3 runs (5 atoms, 540 k-points): from 12 s (bands at 320 k-points) to 16 s (bands at 694 k-points) on 4 vCPUs (Intel Xeon 6975P-C), summing to 43 s.", "BoltzTraP2, band interpolation and Boltzmann transport, 2 runs (5 atoms, 4 bands): 4 s (248 irreducible k-points) and 5 s (694 irreducible k-points) on 4 vCPUs (AMD EPYC).", "Together these used 3.5 vCPU-minutes."]}}